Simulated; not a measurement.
{"formula": "Cu3V1.5P0.5O8", "space_group": "P-1", "property": "random alloy", "of": {"alloy": "Cu3(V1-xPx)2O8", "x": 0.25}, "method": {"name": "r²SCAN on a special quasirandom cell of 104 atoms, at 0 K and without the entropy of mixing; the gap is HSE06's without spin–orbit coupling, from that cell's highest filled level to its lowest empty one", "program": "The DFT code, and icet 4.0 for the arrangement", "known_error": "In our tests on nine magnetic oxides of copper, HSE06's gap was always wider than the measured one, by 1.4 eV on average."}, "notes": ["The gap is that of one small arrangement, whose outermost levels may lie on a few atoms, so it can differ in a larger cell.", "In our tests two codes' mixing energies differed by up to 1.3 meV per atom, which here would be 0.05 eV in the interaction parameter.", "Without a U, r²SCAN's gap in a compound with moments on an open d shell can be several times too narrow, or missing.", "r²SCAN can choose the wrong magnetic order for an end member, or give one to a crystal that really has none.", "The cell holds only 4 P atoms, so it is a rough stand-in for a random alloy.", "The distances are means over each shared site's 4 nearest atoms.", "Our list of phases has no other structure of this formula, so none was compared."], "values": {"band_gap_eV": 3.33, "mixing_energy_meV_per_atom": 4.0, "interaction_parameter_eV_per_shared_site": 0.139, "formation_energy_eV_per_atom": -1.695, "net_spin_moment_μB_per_atom": 0.0, "mean_sizes_of_spin_moments_in_atomic_spheres_μB": {"Cu": 0.66, "O": 0.05}, "density_g_per_cm3": 4.48, "volume_Å3_per_atom": 11.7, "volume_above_vegards_law_percent": 0.1, "mean_nearest_neighbour_distances_Å": {"V–O": 1.72, "P–O": 1.55}}, "structure": {"cell": {"a": 5.027, "b": 5.408, "c": 6.41, "alpha": 70.26, "beta": 87.61, "gamma": 68.67}, "sites": [["Cu", "1a", 0, 0, 0], ["Cu", "2i", 0.2632, 0.1929, 0.3276], [{"V": 0.75, "P": 0.25}, "2i", 0.3642, 0.3427, 0.7841], ["O", "2i", 0.1421, 0.6621, 0.6511], ["O", "2i", 0.2254, 0.2062, 0.0258], ["O", "2i", 0.3169, 0.6496, 0.1669], ["O", "2i", 0.3794, 0.1379, 0.6275]], "relaxed_in": "r²SCAN", "starting_structure": "one between the relaxed Cu3V2O8 and Cu3(PO4)2, both begun in the structure of Cu3V2O8, which is a measured one from the Crystallography Open Database"}, "ground_state": {"method": "r²SCAN", "program": "dft", "energy_above_hull_meV_per_atom": 9}, "notes_on_the_results": {"notes": ["Among measured and predicted phases the hull is of Cu2V2O7 (C2/c), Cu3(PO4)2 (P-1) and CuO (C2/c), and lies 5 meV per atom below the end members in this structure, from which the mixing energy is taken.", "The cell's spins were started in the antiferromagnetic order that was found for Cu3V2O8. No other start was tried, so a lower state may exist, and a real alloy's spins may be disordered. The mixing energy is taken from each end member's own lowest state, which for Cu3(PO4)2 is antiferromagnetic.", "The structure is the supercell's average, in Cu3V2O8's symmetry, and the atoms lie up to 0.18 Å from its sites. A learned potential took the relaxation's first steps, and DFT finished it.", "The formation energy is relative to fcc Cu, black P (measured enthalpies usually start from red P or else from white P, which lies higher), bcc V and O₂ molecules."]}, "run_times": {"this_property": ["r²SCAN single point, 8 runs (13 atoms): from 12 s (120 k-points, light settings) to 38 s (60 k-points, spin-polarised) on 4 vCPUs, summing to 3.2 min.", "r²SCAN single point, 58 runs (spin-polarised): from 6 s (13 atoms, 120 k-points, light settings) to 7.3 min (104 atoms, 36 k-points) on 16 vCPUs (AMD EPYC), summing to 20 min.", "r²SCAN relaxation, 9 runs (spin-polarised): from 8 s (13 atoms, 75 k-points, 2 steps) to 4.2 min (104 atoms, 8 k-points, 6 steps) on 16 vCPUs, summing to 6.7 min.", "r²SCAN relaxation (13 atoms, 120 k-points, spin-polarised, 2 steps): 3 s on one H100 GPU.", "r²SCAN relaxation (13 atoms, 60 k-points, spin-polarised, 7 steps): 38 s on 4 vCPUs (Intel Xeon 6975P-C).", "r²SCAN single point with band energies, 8 runs (spin-polarised): from 31 s (26 atoms, 140 k-points, bands at 38 k-points) to 12 min (104 atoms, 36 k-points, bands at 54 k-points) on 16 vCPUs (AMD EPYC), summing to 26 min.", "The learned potential PET-MAD, first guess at the structure, which DFT may not use (13 atoms): 19 s on 4 vCPUs (AMD EPYC).", "The learned potential PET-OMat, relaxations of the shaken end members, with the choice of their supercell (104 atoms): 75 s on 4 vCPUs (Intel Xeon).", "icet and the learned potential PET-OMat, search for a special quasirandom structure, and its relaxation to start DFT from (104 atoms): 93 s on 4 vCPUs (Intel Xeon).", "HSE06 single point with band energies (104 atoms, 8 k-points, bands at 1 k-point, spin-polarised): 8.4 min on 32 vCPUs (AMD EPYC).", "Together these used 19 vCPU-hours and 3 s of an H100.", "Its runs, timed or not, include those on its pure end members."]}}